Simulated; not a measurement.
{"formula": "CsIn2Cl3", "space_group": "Pmc2_1", "property": "effective masses", "method": {"name": "r²SCAN+rVV10 without spin–orbit coupling or phonons, as the bare bands' conductivity masses, averaged over each edge's carriers at 300 K", "program": "The DFT code and BoltzTraP2 26.3.1", "known_error": "In our tests against HSE06 with spin–orbit coupling, r²SCAN's mean masses were 8% off for the electrons of 12 semiconductors and 13% off for the holes of nine, which were mostly too light."}, "notes": ["A carrier's mass is the harmonic mean over directions.", "The distance to the next band is the least at one k-point, among the states within 0.1 eV of the edge.", "Spin–orbit coupling on its heavy atoms can change the masses markedly.", "Coordinates of k are in the reciprocal axes of the conventional cell.", "The remaining notes are on the crystal's structure and ground state.", "The gap of a halide in r²SCAN+rVV10 is typically 25 to 35% too narrow, by our tests."], "values": {"electron_mass_mₑ": 0.9, "electron_masses_by_direction_mₑ": {"along c": 0.68, "along a": 0.71, "along b": 2.1}, "electron_density_of_states_mass_mₑ": 0.91, "effective_density_of_conduction_states_at_300_K_per_cm3": 2.2e+19, "conduction_bottom_at": "zone-boundary point k = (0.5, 0.5, 0)", "distance_to_the_next_conduction_band_eV": 0.63, "hole_mass_mₑ": 2.3, "hole_masses_by_direction_mₑ": {"along c": 1.4, "along a": 2.8, "along b": 4.5}, "hole_density_of_states_mass_mₑ": 3.2, "effective_density_of_valence_states_at_300_K_per_cm3": 1.4e+20, "valence_top_at": "near k = (0.12, 0, 0)", "distance_to_the_next_valence_band_eV": 0.23}, "structure": {"cell": {"a": 4.225, "b": 11.009, "c": 8.406}, "sites": [["Cs", "2a", 0, 0.1006, 0], ["In", "2a", 0, 0.2836, 0.4653], ["In", "2b", 0.5, 0.4856, 0.9238], ["Cl", "2a", 0, 0.3962, 0.1221], ["Cl", "2b", 0.5, 0.115, 0.3297], ["Cl", "2b", 0.5, 0.2743, 0.7691]], "relaxed_in": "r²SCAN+rVV10", "starting_structure": "a calculated one from the Alexandria database"}, "ground_state": {"method": "r²SCAN+rVV10", "program": "dft", "energy_above_hull_meV_per_atom": 92, "magnetic_order": "none"}, "run_times": {"this_property": ["r²SCAN+rVV10 single point with band energies, 5 runs (12 atoms, 30 k-points): from 7 s (bands at 36 k-points) to 39 s (bands at 320 k-points) on 16 vCPUs, summing to 2.2 min.", "r²SCAN+rVV10 single point with band energies (12 atoms, 30 k-points, bands at 1 k-point): 17 s on 4 vCPUs (Intel Xeon).", "BoltzTraP2, band interpolation and Boltzmann transport (12 atoms, 4 bands, 465 irreducible k-points): 2 s on 4 vCPUs (AMD EPYC).", "Together these used 37 vCPU-minutes."]}}